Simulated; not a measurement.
{"formula": "NbWS4", "space_group": "Pm", "property": "Bader charges", "method": {"name": "r²SCAN+rVV10, with Bader's analysis of the density", "program": "our DFT code", "known_error": "In our tests on over 100 crystals, our DFT code's and VASP's mean charges of an element differed by 0.01 e in the median, and by about 0.3 e at most, in perchlorates, where our DFT code's match a calculation with all the electrons."}, "notes": ["A Bader charge is not an oxidation state: in a salt it's usually smaller, and in an alloy it also counts how the atoms share the space.", "Our own script averages the atoms' charges, and gives any maximum of the density on a bond between two like atoms of a non-metal or metalloid to those atoms.", "Electrons between the atoms, as in an electride, count as an atom's unless the density has a maximum there.", "The values leave out spin–orbit coupling."], "values": {"mean_charges_e": {"Nb": 1.72, "W": 1.46, "S": -0.8}, "mean_basin_volumes_Å3": {"Nb": 12.1, "W": 13.3, "S": 21.7}}, "structure": {"cell": {"a": 5.662, "b": 3.26, "c": 6.361, "beta": 107.26}, "sites": [["Nb", "1a", 0, 0, 0], ["W", "1b", 0.4893, 0.5, -0.0003], ["S", "1a", 0.5717, 0, 0.7486], ["S", "1a", 0.7389, 0, 0.2506], ["S", "1b", 0.08, 0.5, 0.7417], ["S", "1b", 0.252, 0.5, 0.2571]], "relaxed_in": "r²SCAN+rVV10", "starting_structure": "a calculated one, made by putting other elements into a structure from the Materials Project or the Crystallography Open Database and relaxing it with the learned potential PET-OMat"}, "ground_state": {"method": "r²SCAN+rVV10", "program": "our DFT code", "energy_above_hull_meV_per_atom": 14, "magnetic_order": "none"}, "run_times": {"this_property": ["Our DFT code, r²SCAN+rVV10 single point with Bader charges (6 atoms, 756 k-points): 9 s on 16 vCPUs (AMD EPYC)."]}}